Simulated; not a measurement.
{"formula": "Mn3Zn5", "space_group": "Cmmm", "property": "orbital make-up of the electronic states", "method": {"name": "r²SCAN, with Löwdin's projections of the states", "program": "our DFT code", "known_error": "In our tests on 61 crystals, our DFT code and VASP agreed within 0.05 eV on a centre and 1 point on a share nine times in ten, but another choice of orbitals often changes a share by 10 to 60% of itself, and typically moves a centre by 0.1 eV, or by 0.3 for an early metal's d and 0.7 for a metal's p."}, "notes": ["Our DFT code projects the states on free atoms' orbitals, made orthogonal by Löwdin's method, and our own script averages over energy, so counts and shares are approximate.", "A shell's centre is the mean energy of the middle 80% of its filled states, over all its element's atoms, and its marks are the means around their 10% and 90% points. Its count includes its share of the bonds, so a formally empty shell has one too.", "In our tests against measurement (in arXiv:1505.05245 and arXiv:2007.11150), r²SCAN put the d states of Zn and Cd 1.6 to 3.2 eV too high.", "Energies are from the Fermi level, and states are counted down to −12 eV, or −17 for Zn 3d. A shell may have gaps between its marks, so its centre is a mean and needn't be a level. Weight in a distant band can pull a mark far out, and the centre too.", "Densities of states are of both spins, and are converged to about 5%, except beside narrow peaks and in dips. Those at the Fermi level are averaged over about 0.1 eV, so beside a steep edge they take in its tail.", "The remaining notes are on the crystal's structure and ground state.", "r²SCAN can give a metal moments that are too large, or that the real one lacks, and can choose the wrong order.", "r²SCAN's large moments on Mn made several metals' volumes over 5% too large in our tests."], "caution": "Some of these results are doubtful; see the notes after them.", "values": {"filled_shells": {"Mn 3d": {"electrons_per_atom": 5.8, "centre_eV": -3.0, "lower_mark_eV": -4.5, "upper_mark_eV": -1.0}, "Zn 3d": {"electrons_per_atom": 10.0, "centre_eV": -7.64, "lower_mark_eV": -8.1, "upper_mark_eV": -7.1}}, "states_at_the_fermi_level_per_eV_per_atom": 0.4, "mean_states_per_eV_per_atom_in_ranges_from_the_fermi_level": {"−1.5 to 0 eV": 0.45, "−0.3 to 0 eV": 0.46, "0 to 0.3 eV": 0.38, "0 to 1.5 eV": 0.53}, "shares_at_the_fermi_level_percent": {"Mn 3d": 57, "Zn 3d": 1, "the rest": 42}, "states_at_the_fermi_level_per_eV_per_atom_of_its_element": {"Mn 3d": 0.61, "Zn 3d": 0.009}}, "structure": {"cell": {"a": 7.604, "b": 7.902, "c": 3.749}, "sites": [["Mn", "2a", 0, 0, 0], ["Mn", "4j", 0, 0.2543, 0.5], ["Zn", "2b", 0.5, 0, 0], ["Zn", "4e", 0.25, 0.25, 0], ["Zn", "4h", 0.246, 0, 0.5]], "relaxed_in": "r²SCAN", "starting_structure": "a calculated one from the Alexandria database"}, "ground_state": {"method": "r²SCAN", "program": "our DFT code", "energy_above_hull_meV_per_atom": 22, "magnetic_order": "ferrimagnetic", "kind_of_order_is_decided_in_this_method": false}, "notes_on_the_results": {"notes": ["Within 1.5 eV of the Fermi level the density of states, per eV and atom and averaged over about 0.1 eV, is highest (0.73) at the upper end of that range. Within 1.5 eV of the Fermi level it is lowest (0.36) at −0.65 eV.", "The rest of the states lies in shells that aren't named, such as most elements' outer s, or in no orbital, as between the atoms. At the Fermi level it is so large that the named shells are a poor description. Most metals' empty p shells aren't projected on, so their neighbours' counts and shares take in part of that weight.", "The remaining notes are on the crystal's structure and ground state.", "The magnetic order is undecided, since the lowest states are too close to rank with confidence.", "A non-collinear magnetic order, of which none was calculated, is likely to be lower.", "In its magnetic order, a distortion shifts atoms by up to 0.05 Å, which is averaged out in the structure that is given."]}, "run_times": {"this_property": ["Our DFT code, r²SCAN single point with density of states (8 atoms, 490 k-points, 2,592-point k-mesh for the density of states, spin-polarised): 76 s on 16 vCPUs (AMD EPYC)."]}}